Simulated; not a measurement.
{"formula": "KZnAs", "space_group": "P6_3/mmc", "property": "Seebeck coefficient against doping and temperature", "of": {"carriers": "electrons"}, "method": {"name": "Boltzmann equation at a constant relaxation time, on r²SCAN's bands with spin–orbit coupling and without rVV10", "program": "The DFT code and BoltzTraP2 26.3.1", "known_error": "In our tests on 18 doped crystals with gaps under 1 eV in r²SCAN, it missed 76 measured coefficients by 24 μV/K in the median, and nine in ten by under 100. Our checks add no k-points between the lines that a note describes, so a value can occasionally be off by several times what they show, above all where many bands cross near an edge, as in a supercell."}, "notes": ["Each mass is that of one parabolic band with as many electrons and the same conductivity or Seebeck coefficient. Those are of the electrons alone, and count the undoped crystal's own among them.", "The values without an axis are for grains of all orientations side by side.", "While one sign of carrier conducts, the coefficient depends on how the relaxation time changes with energy, and not on its length. The second set of values has scattering in proportion to the density of states, which in doped crystals missed measurements by more, nearly always falling short, and sometimes had the wrong sign.", "Doping only moves the Fermi level in the static crystal's bands, which is crude at 10²¹ per cm³. Phonon drag and polarons are left out, and whether the crystal can be so doped or so heated isn't calculated."], "caution": "Some of these results are doubtful; see the notes after them.", "values": {"net_doping_per_cm3": [1e+18, 1e+19, 1e+20, 1e+21], "seebeck_coefficient_microvolt_per_K": {"300 K": [-223, -77, -31, null], "600 K": [-316, -143, -75, null], "900 K": [-382, -208, -124, null]}, "seebeck_coefficient_with_scattering_by_density_of_states_microvolt_per_K": {"300 K": [-172, -39, 8, null], "600 K": [-254, -85, 12, null], "900 K": [-308, -127, -1, null]}, "seebeck_coefficient_by_axis_microvolt_per_K": {"a": {"300 K": [-222, -77, -31, null], "600 K": [-316, -143, -74, null], "900 K": [-381, -207, -122, null]}, "c": {"300 K": [-226, -80, -28, null], "600 K": [-320, -147, -81, null], "900 K": [-393, -215, -144, null]}}, "conductivity_over_relaxation_time_1e18_per_ohm_m_s": {"300 K": [0.27, 2.3, 14, null], "600 K": [0.24, 2.2, 14, null], "900 K": [0.21, 1.9, 12, null]}, "conductivity_over_relaxation_time_by_axis_1e18_per_ohm_m_s": {"a": {"300 K": [0.37, 3.2, 20, null], "600 K": [0.33, 2.9, 18, null], "900 K": [0.28, 2.6, 16, null]}, "c": {"300 K": [0.076, 0.69, 4.3, null], "600 K": [0.069, 0.64, 4.1, null], "900 K": [0.062, 0.57, 3.8, null]}}, "undoped_seebeck_coefficient_microvolt_per_K": {"600 K": -401, "900 K": -277}, "undoped_seebeck_coefficient_with_scattering_by_density_of_states_microvolt_per_K": {"600 K": -692, "900 K": -470}, "undoped_seebeck_coefficient_by_axis_microvolt_per_K": {"a": {"600 K": -373, "900 K": -255}, "c": {"600 K": -724, "900 K": -533}}, "undoped_conductivity_over_relaxation_time_1e18_per_ohm_m_s": {"600 K": 0.001, "900 K": 0.029}, "undoped_conductivity_over_relaxation_time_by_axis_1e18_per_ohm_m_s": {"a": {"600 K": 0.0014, "900 K": 0.04}, "c": {"600 K": 0.00024, "900 K": 0.007}}, "undoped_carriers_of_each_sign_per_cm3": {"600 K": 3300000000000000.0, "900 K": 1.1e+17}, "fermi_level_above_the_conduction_band_bottom_eV": {"300 K": [0.01, 0.13, 0.44, null], "600 K": [-0.06, 0.1, 0.41, null], "900 K": [-0.15, 0.06, 0.35, null]}, "conductivity_mass_in_electron_masses": {"300 K": [0.1, 0.12, 0.2, null], "600 K": [0.12, 0.13, 0.21, null], "900 K": [0.14, 0.15, 0.23, null]}, "seebeck_mass_in_electron_masses": {"300 K": [0.12, 0.12, 0.22, null], "600 K": [0.12, 0.13, 0.28, null], "900 K": [0.15, 0.16, 0.34, null]}, "highest_power_factor_over_relaxation_time_1e10_W_per_m_K2_s": {"300 K": 2.7, "600 K": 16, "900 K": 39}, "doping_at_that_power_factor_per_cm3": {"300 K": 1e+20, "600 K": 2e+20, "900 K": 3e+20}, "seebeck_coefficient_at_that_power_factor_microvolt_per_K": {"300 K": -38, "600 K": -87, "900 K": -124}, "with_a_coefficient_of_at_least_100_microvolt_per_K": {"highest_power_factor_over_relaxation_time_1e10_W_per_m_K2_s": {"300 K": 1.6, "600 K": 4.5}, "doping_at_that_power_factor_per_cm3": {"300 K": 3e+18, "600 K": 1e+19}, "seebeck_coefficient_at_that_power_factor_microvolt_per_K": {"300 K": -137, "600 K": -126}}, "gap_of_these_bands_eV": 0.83}, "structure": {"cell": {"a": 4.196, "c": 10.109}, "sites": [["K", "2a", 0, 0, 0], ["Zn", "2c", "1/3", "2/3", 0.25], ["As", "2d", "1/3", "2/3", 0.75]], "relaxed_in": "r²SCAN+rVV10", "starting_structure": "a measured one from the Crystallography Open Database"}, "ground_state": {"method": "r²SCAN+rVV10", "program": "dft", "energy_above_hull_meV_per_atom": 0, "magnetic_order": "none"}, "notes_on_the_results": {"notes": ["The bands have a gap of 0.83 eV, against a gap of 0.91 eV without spin–orbit coupling.", "Within 0.3 eV of their bottom, the conduction bands have minima at Γ (one valley).", "The sums count the calculated bands' states within 1.2 eV of the band edges, with BoltzTraP2's limit on the Fermi function's argument (fd._FD_XMAX) set to 60. For the second set, our script finds the mean squared velocity at each energy in bins of 0.005 meV, on up to eight randomly shifted k-meshes.", "BoltzTraP2 interpolated the bands from 103 k-points that symmetry leaves distinct, and misses further points near the edges by about 1 meV. The crystal's lattice planes lie up to 10.1 Å apart, so each k-point near a band edge was put on a line of 16 across the zone, at right angles to those planes. As a check, the sums were repeated with lines of half as many, and with a Fourier series that is smoother from one line to the next, each time with other random shifts. That changes the given tables of Seebeck coefficients and conductivities by 3% or less, with a coefficient's size taken as at least 86 μV/K and at most 500.", "The undoped values hang on the gap, and the coefficient above all on the assumption that electrons and holes have the same relaxation time. At 600 K they hold only for a perfect crystal, since a real one's defects can outnumber so few carriers. At 300 K so few carriers cross the gap that they aren't given.", "A null Seebeck coefficient at one doping is where the Fermi level would lie over 0.5 eV beyond the gap, which wasn't calculated.", "The highest power factor is sought among the dopings of 10¹⁷ to 10²¹ per cm³ that give the coefficient the carriers' own sign, and leave the Fermi level within 0.5 eV of the gap. At 300, 600 and 900 K it is still rising at one of those limits. At 300 and 600 K its coefficient is under 100 μV/K in size, so the carriers' own conduction of heat would leave a poor thermoelectric.", "The remaining notes are on the crystal's structure and ground state.", "At its size, the gap in r²SCAN+rVV10 is typically 20 to 40% too narrow, by our tests, and can be under half the real one."]}, "run_times": {"this_property": ["r²SCAN single point, 2 runs (6 atoms): 6 s (108 k-points) and 9 s (324 k-points) on 4 vCPUs (AMD EPYC).", "r²SCAN single point with band energies, 2 runs (6 atoms, 192 k-points): 5 s (bands at 3 k-points) and 15 s (bands at 104 k-points) on 4 vCPUs (AMD EPYC).", "r²SCAN+SOC single point with band energies, 2 runs (6 atoms, 147 k-points): 10 s (bands at 36 k-points) and 11 s (bands at 35 k-points) on 16 vCPUs (AMD EPYC).", "r²SCAN+SOC single point with band energies, 2 runs (6 atoms, 147 k-points): 13 s (bands at 9 k-points) and 16 s (bands at 13 k-points) on 4 vCPUs (AMD EPYC).", "r²SCAN+SOC single point with band energies (6 atoms, 147 k-points, bands at 44 k-points): 29 s on 4 vCPUs (Intel Xeon).", "BoltzTraP2, band interpolation and Boltzmann transport, 3 runs (6 atoms, 6 bands): from 15 s (87 irreducible k-points) to 28 s (103 irreducible k-points) on 4 vCPUs (AMD EPYC), summing to 59 s.", "BoltzTraP2, band interpolation and search for valleys (6 atoms, 6 bands, 65 irreducible k-points): 10 s on 4 vCPUs (AMD EPYC).", "Together these used 16 vCPU-minutes."]}}